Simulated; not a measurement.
{"formula": "Mn2(SO4)3", "space_group": "P2_1/c", "property": "refractive index and optical absorption", "method": {"name": "r²SCAN+U by independent particles, moved to HSE06's gap, without excitons, local fields, phonons or spin–orbit coupling", "program": "dft", "known_error": "We have no test on magnets, and in our tests on 54 other crystals with direct gaps over 1.2 eV, it missed the refractive index measured below the gap by 3% on average."}, "notes": ["The onsets share the error of HSE06's gap. In our tests on 44 magnetic insulators of 3d metals, HSE06 missed the measured gap, mostly an edge of absorption, by 0.7 eV on average, and was usually too wide.", "Coordinates of k are in the reciprocal axes of the conventional cell.", "The remaining notes are on the crystal's structure and ground state.", "In our tests on oxides, the gap in r²SCAN with a U missed measured ones by 0.5 eV on average, and was about as often too wide as too narrow.", "r²SCAN+U can choose the wrong magnetic order, or give one to a crystal that really has none."], "caution": "Some of these results are doubtful; see the notes after them.", "values": {"refractive_index_at_long_wavelengths": 1.85, "electronic_permittivity": 3.41, "refractive_index_at_589_nm": 1.94, "refractive_index_at_589_nm_by_polarisation": {"at 16° from a": 1.86, "at 20° from c": 1.93, "along b": 2.03}, "birefringence_at_long_wavelengths": 0.129, "birefringence_at_589_nm": 0.168, "abbe_number": 8.2, "onset_of_direct_absorption_at_1_per_μm_eV": 2.84, "onset_above_band_gap_eV": 0.08, "onset_of_direct_absorption_at_10_per_μm_eV": 3.03, "direct_absorption_at_589_nm_per_μm": 0, "efficiency_of_an_ideal_solar_cell_0.5_μm_thick_by_direct_absorption_percent": 6.5}, "structure": {"cell": {"a": 8.485, "b": 8.523, "c": 14.023, "beta": 125.84}, "sites": [["Mn", "4e", 0.1282, 0.0297, 0.3834], ["Mn", "4e", 0.3682, 0.0324, 0.117], ["S", "4e", 0.0608, 0.7439, 0.5084], ["S", "4e", 0.2357, 0.1247, 0.8473], ["S", "4e", 0.4815, 0.6225, 0.8598], ["O", "4e", 0.0281, 0.6412, 0.9179], ["O", "4e", 0.0518, 0.0323, 0.784], ["O", "4e", 0.0731, 0.6798, 0.1054], ["O", "4e", 0.098, 0.1325, 0.0548], ["O", "4e", 0.1921, 0.2042, 0.3252], ["O", "4e", 0.2513, 0.6673, 0.5527], ["O", "4e", 0.3129, 0.0766, 0.5495], ["O", "4e", 0.3408, 0.0946, 0.9742], ["O", "4e", 0.3552, 0.0828, 0.8085], ["O", "4e", 0.3667, 0.6252, 0.906], ["O", "4e", 0.3951, 0.5078, 0.7624], ["O", "4e", 0.4847, 0.723, 0.3112]], "relaxed_in": "r²SCAN+U (U = 1.7 eV on Mn)", "starting_structure": "a calculated one from the Materials Project"}, "ground_state": {"method": "r²SCAN+U", "program": "dft", "energy_above_hull_meV_per_atom": 0, "magnetic_order": "ferromagnetic", "kind_of_order_is_decided_in_this_method": false}, "notes_on_the_results": {"notes": ["Every transition is moved up by 1.52 eV, which makes the least direct gap 2.79 eV, as in HSE06. The band gap in HSE06 is 2.77 eV, and without phonons nothing is absorbed between the two.", "The transition across r²SCAN+U's least direct gap, at a point near k = (0.01, 0, −0.16), is forbidden or nearly so: its Kane energy 2|p|²/m is under 0.01 eV. No transition at that point up to 3.0 eV higher has a mean Kane energy of 1 eV.", "The polarisations' onsets lie close together: their spread, from where one reaches 1 per μm to where all do, is 0.08 eV.", "Up to 10 eV, the mean ε₂, smoothed by 0.1 eV, has peaks of 1.7 at 3.2 eV, 2.7 at 3.9 eV, 2.2 at 6.5 eV and 1.0 at 8.3 eV.", "Sunlight (AM1.5G) offers 3.4 mA/cm² above the band gap of 2.77 eV, of which a film 500 nm thick on a mirror, with no reflection at its front, absorbs 2.9. With only the radiative loss of a perfect absorber with that gap, a film's efficiency would be 6.5%. That is as uncertain as the absorption near the edge.", "The shift exceeds the gap that it corrects, so the strength of the absorption near the edge is uncertain. Where that absorption is strong, the index is uncertain too, even at long wavelengths. In a magnet one shift for all transitions is crude, and those within an ion's own shell, which colour many such crystals, are missing.", "The remaining notes are on the crystal's structure and ground state.", "The magnetic order is undecided, since the lowest states are too close to rank with confidence.", "The gap depends on the order: in r²SCAN+U and on the same k-points, another state, with opposed spins and no net moment, has a gap that is 0.20 eV wider."]}, "run_times": {"this_property": ["HSE06 single point with band energies (68 atoms, 8 k-points, bands at 5 k-points, spin-polarised): 80 s on 32 vCPUs (AMD EPYC).", "r²SCAN+U single point with independent-particle optics (68 atoms, 64 k-points, 480 bands, k·p interpolation between the k-points, spin-polarised): 4.5 min on 16 vCPUs (AMD EPYC).", "r²SCAN+U single point with independent-particle optics (68 atoms, 64 k-points, 1 k-point for the optics, 124 empty bands, spin-polarised): 6.0 min on 16 vCPUs (AMD EPYC).", "Together these used 3.5 vCPU-hours."]}}